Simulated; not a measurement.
{"formula": "C16H14F2N2O2", "space_group": "P-1", "property": "spin–orbit splittings at the band edges", "method": {"name": "r²SCAN with spin–orbit coupling", "program": "dft", "known_error": "In our tests on 11 semiconductors with no atom heavier than tellurium, r²SCAN's split-off energies were typically 5% under the measured ones (in Carrier and Wei, arXiv:cond-mat/0403409), while its gaps are usually too narrow, and its spin splittings have had only one test against measurement (Sakano et al., arXiv:1205.3005)."}, "notes": ["The bands, and so the gap, were made self-consistent with spin–orbit coupling, with no atom moved.", "The crystal has an inversion, which with time reversal keeps every level twofold, so no band's spins are split.", "Coordinates of k are in the reciprocal axes of the conventional cell.", "The remaining notes are on the crystal's structure and ground state.", "In a crystal of molecules, the gap in r²SCAN+rVV10 was typically 35 to 45% narrower than by G₀W₀ in our tests."], "values": {"r²SCAN_gap_without_the_coupling_eV": 3.74, "r²SCAN_gap_with_the_coupling_eV": 3.74, "valence_top_at": "zone-boundary point k = (0, 0.5, 0.5)", "conduction_bottom_at": "near k = (0.15, 0.46, −0.17)", "valence_spin_splitting_meV": 0, "valence_spin_splitting_coefficient_α_eV_Å": 0, "conduction_spin_splitting_meV": 0, "conduction_spin_splitting_coefficient_α_eV_Å": 0}, "structure": {"cell": {"a": 4.991, "b": 11.275, "c": 12.035, "alpha": 87.4, "beta": 89.43, "gamma": 78.43}, "sites": [["C", "2i", 0.0193, 0.4743, 0.3501], ["C", "2i", 0.0157, 0.3235, 0.0778], ["C", "2i", 0.0652, 0.1523, 0.961], ["C", "2i", 0.0967, 0.5763, 0.7478], ["C", "2i", 0.1217, 0.78, 0.1134], ["C", "2i", 0.1328, 0.2031, 0.0575], ["C", "2i", 0.1753, 0.6098, 0.9961], ["C", "2i", 0.2445, 0.6613, 0.0916], ["C", "2i", 0.2391, 0.1276, 0.6255], ["C", "2i", 0.2468, 0.141, 0.2626], ["C", "2i", 0.251, 0.1141, 0.5113], ["C", "2i", 0.3308, 0.129, 0.139], ["C", "2i", 0.3885, 0.2027, 0.6749], ["C", "2i", 0.4149, 0.1762, 0.4461], ["C", "2i", 0.4328, 0.7493, 0.5048], ["C", "2i", 0.4465, 0.7363, 0.3906], ["H", "2i", 0.0207, 0.5775, 0.5749], ["H", "2i", 0.0901, 0.4324, 0.6411], ["H", "2i", 0.1142, 0.0775, 0.6756], ["H", "2i", 0.1555, 0.0591, 0.9452], ["H", "2i", 0.1381, 0.0549, 0.4726], ["H", "2i", 0.1732, 0.8209, 0.1877], ["H", "2i", 0.2386, 0.4706, 0.3431], ["H", "2i", 0.2645, 0.5169, 0.9784], ["H", "2i", 0.2891, 0.3797, 0.1872], ["H", "2i", 0.3057, 0.7025, 0.557], ["H", "2i", 0.328, 0.678, 0.353], ["H", "2i", 0.392, 0.608, 0.1493], ["H", "2i", 0.3757, 0.2132, 0.764], ["H", "2i", 0.3765, 0.8272, 0.704], ["O", "2i", 0.018, 0.1265, 0.2901], ["O", "2i", 0.3422, 0.5776, 0.7553], ["N", "2i", 0.0891, 0.3775, 0.174], ["N", "2i", 0.441, 0.1634, 0.3303], ["F", "2i", 0.3614, 0.0083, 0.1194], ["F", "2i", 0.4145, 0.8439, 0.8767]], "relaxed_in": "r²SCAN+rVV10", "starting_structure": "a measured one from the Crystallography Open Database"}, "ground_state": {"method": "r²SCAN+rVV10", "program": "dft", "energy_above_hull_meV_per_atom": 238, "magnetic_order": "none"}, "notes_on_the_results": {"notes": ["Without the coupling, neither edge is a threefold level that lies clear of the other bands, so no split-off energy is given."]}, "run_times": {"this_property": ["r²SCAN single point, 2 runs (72 atoms): 14 s (16 k-points) and 15 s (72 k-points) on 16 vCPUs.", "r²SCAN single point with band energies, 2 runs (72 atoms, 16 k-points): 41 s (bands at 61 k-points) and 54 s (bands at 81 k-points) on 16 vCPUs (Intel Xeon).", "r²SCAN+SOC single point with band energies (72 atoms, 16 k-points, with a search for the band edges over many further k-points): 57 s on 16 vCPUs (Intel Xeon).", "Together these used 48 vCPU-minutes."]}}